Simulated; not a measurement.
{"formula": "Er2OS2", "space_group": "P2_1/c", "property": "lattice thermal conductivity", "of": {"temperature_K": 300}, "method": {"name": "the phonons' Boltzmann equation with three-phonon, four-phonon and isotope scattering, and wave-like tunnelling between branches, on forces from r²SCAN", "program": "Our DFT code, phono3py 4.13 and FourPhonon 1.3, with our own scripts for the force constants", "known_error": "In our test of r²SCAN near 300 K on 44 crystals that are bonded in three dimensions, it lay typically 13% above single crystals' measured values and 50% above polycrystals', and one in ten was off by a factor of 2."}, "notes": ["The crystal is taken as perfectly ordered, and any mixing of its elements on one kind of site, as in a solid solution, would usually lower the conductivity, and greatly if their masses differ widely.", "The conductivity is a mean over directions, for the perfect lattice as it is at 0 K, whether or not that survives to this temperature.", "The force constants were fitted to the forces in 70 randomly displaced supercells, with Born charges found by perturbation theory in our DFT code with r²SCAN.", "The strongest bonds set the cubic forces' share, which says little of a loosely held atom.", "The carriers' medians are weighted by the heat that each mode carries, and that of the free path needn't be the product of the other two. These medians follow whichever modes still carry the heat, so more scattering can raise them.", "Branches are counted from the lowest at each wavevector.", "The phonons' mesh has 343 wavevectors, and a listed mode's share of the heat is that of all its equivalent wavevectors together. The modes nearest Γ also stand for the longer waves that the mesh misses, so their shares, and those of the lowest frequencies, depend on the mesh.", "Tunnelling between branches is in the conductivity, and is left out of the shares of the heat and of the medians.", "The 4f levels of Er, which scatter phonons and hold heat in a real crystal, are left out.", "An element's sites are numbered in the order in which the structure lists them.", "Wavevectors q are in the reciprocal axes of the conventional cell.", "Our tests of these vibrations against measurement had no crystal with a partly filled 4f shell in the core.", "The remaining notes are on the crystal's structure and ground state.", "Er is calculated as trivalent, with its 4f electrons held in the core, so their moment and levels are left out. Its PAW file is pslibrary's, regenerated with an added f projector that was set by agreement with VASP.", "The gap in r²SCAN is usually too narrow, but the 4f levels that are left out, above all Pr's and Tb's, can really lie inside a wide gap, and make the real one narrower still."], "structure": {"cell": {"a": 8.181, "b": 6.801, "c": 6.789, "beta": 99.55}, "sites": [["Er", "4e", 0.0753, 0.1453, 0.3236], ["Er", "4e", 0.3608, 0.5534, 0.2501], ["O", "4e", 0.1164, 0.087, 0.6499], ["S", "4e", 0.1809, 0.6321, 0.5786], ["S", "4e", 0.4242, 0.2227, 0.4694]], "relaxed_in": "r²SCAN", "starting_structure": "a calculated one from the Materials Project"}, "values": {"conductivity_W_per_m_K": 3.8, "conductivity_by_axis_W_per_m_K": {"a": 3.4, "b": 4.3, "c": 3.7}, "principal_conductivities_W_per_m_K": [3.2, 3.8, 4.3], "isotopically_pure_conductivity_W_per_m_K": 3.8, "conductivity_in_100_nm_grains_W_per_m_K": 2.5, "conductivity_by_axis_within_one_100_nm_grain_W_per_m_K": {"a": 2.2, "b": 2.8, "c": 2.5}, "frequency_below_which_heat_is_carried_in_100_nm_grains_cm-1": {"50%": 55, "90%": 165}, "percent_of_heat_by_the_lowest_three_branches_in_100_nm_grains": 59, "lattice_thermal_diffusivity_mm2_per_s": 1.9, "isochoric_heat_capacity_MJ_per_m3_K": 1.97, "heat_carriers": {"median_free_path_nm": 44, "median_speed_km_per_s": 2.2, "median_lifetime_ps": 17, "percent_of_heat_capacity_that_carries_half_the_heat": 0.72}, "frequency_below_which_heat_is_carried_cm-1": {"50%": 44, "90%": 129}, "percent_of_heat_by_frequency_cm-1": {"0 to 20": 8, "20 to 40": 33, "40 to 60": 29, "60 to 80": 8, "80 to 100": 6, "100 to 120": 5, "120 to 140": 3, "140 to 160": 2, "160 to 180": 1, "180 to 200": 1, "over 200": 5}, "percent_of_heat_by_branch": {"1": 24, "2": 24, "3": 23, "4": 2, "5": 2, "6": 1, "7 to 60": 22}, "modes_that_carry_the_most_heat": [{"branch": 3, "at": "q = (0, 1/7, 0)", "equivalent_wavevectors": 2, "frequency_cm-1": 33, "speed_km_per_s": 4.6, "lifetime_ps": 56, "percent_of_heat": 4.3}, {"branch": 3, "at": "q = (1/7, 0, 0)", "equivalent_wavevectors": 2, "frequency_cm-1": 26, "speed_km_per_s": 4.4, "lifetime_ps": 47, "percent_of_heat": 2.6}, {"branch": 3, "at": "q = (1/7, 1/7, 0)", "equivalent_wavevectors": 4, "frequency_cm-1": 44, "speed_km_per_s": 4.3, "lifetime_ps": 24, "percent_of_heat": 2.6}, {"branch": 3, "at": "q = (0, 1/7, 1/7)", "equivalent_wavevectors": 4, "frequency_cm-1": 48, "speed_km_per_s": 4.6, "lifetime_ps": 20, "percent_of_heat": 2.5}, {"branch": 3, "at": "q = (0, 0, 1/7)", "equivalent_wavevectors": 2, "frequency_cm-1": 33, "speed_km_per_s": 4.4, "lifetime_ps": 30, "percent_of_heat": 2.1}, {"branch": 1, "at": "q = (1/7, 0, 0)", "equivalent_wavevectors": 2, "frequency_cm-1": 15, "speed_km_per_s": 2.5, "lifetime_ps": 120, "percent_of_heat": 2.0}, {"branch": 2, "at": "q = (1/7, 1/7, 0)", "equivalent_wavevectors": 4, "frequency_cm-1": 24, "speed_km_per_s": 2.6, "lifetime_ps": 48, "percent_of_heat": 1.8}, {"branch": 2, "at": "q = (1/7, 0, 0)", "equivalent_wavevectors": 2, "frequency_cm-1": 17, "speed_km_per_s": 2.8, "lifetime_ps": 75, "percent_of_heat": 1.7}], "heat_capacity_weighted_anharmonic_linewidth_percent_of_frequency": 1.6, "cubic_forces_at_classical_thermal_displacements_percent_of_harmonic": 15, "four_phonon_percent_of_heat_carrying_phonons_scattering": 5, "tunnelling_percent_of_conductivity": 6}, "ground_state": {"method": "r²SCAN", "program": "our DFT code", "energy_above_hull_meV_per_atom": 16, "magnetic_order_without_4f_moments": "none"}, "notes_on_the_results": {"notes": ["The direction of the lowest principal value lies 23° from the normal to b and c.", "The conductivity would be 5% higher without four-phonon scattering, and unchanged in the relaxation-time approximation.", "Our own correction for the longest sound waves, which phono3py's mesh samples poorly, gives 15% of the conductivity.", "The grains' walls are taken to scatter every phonon. The conductivity in grains includes 0.23 W/(m K) of tunnelling, which was calculated again with the walls' scattering added to the modes' widths. The values by axis within one grain include tunnelling.", "Tunnelling isn't calculated again for the mean values without four-phonon scattering and with one isotope of each element, but is held at 0.23 W/(m K).", "By the fitted force constants, the lowest optical mode at Γ is 66 cm⁻¹, with 88% of its kinetic energy on Er (52% on Er2 and 35% on Er1) and 11% on S; and the lowest mode of the waves that double the cell, at q = (1/2, 0, 0), is 47 cm⁻¹, moving the atoms mostly along c, with 85% of its kinetic energy on Er (69% on Er2 and 16% on Er1) and 14% on S (12% on S2). A mode can be low because its atoms are heavy, so these shares needn't show which atom is held most loosely.", "A separate calculation of its harmonic spectrum, by frozen waves, found no imaginary mode at its own wavevectors."]}, "run_times": {"this_property": ["Drawing of randomly displaced supercells: 3 s on 4 vCPUs (AMD EPYC).", "Our DFT code, r²SCAN single point, 70 runs: from 9 s (60 atoms, 4 k-points) to 52 s (100 atoms, 2×2×2 k-mesh) on 16 vCPUs (AMD EPYC), summing to 18 min.", "Our DFT code, r²SCAN single point, 4 runs (80 atoms, 2 k-points): 20 to 24 s each on 4 vCPUs (AMD EPYC), summing to 88 s.", "Our DFT code, r²SCAN DFPT permittivity and Born charges with their ground state (20 atoms, 30 k-points, 96-point k-mesh for the field's response in a reduced basis): 3.1 min on 16 vCPUs (AMD EPYC).", "phono3py and FourPhonon, phonon Boltzmann transport with three-phonon scattering and randomly sampled four-phonon processes, after a fit of force constants to given forces (20 atoms, 343 three-phonon q-points): 7.4 min on 16 vCPUs (AMD EPYC).", "Together these used 7.8 vCPU-hours."]}}